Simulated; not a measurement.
{"formula": "MgZn3S4", "space_group": "P-43m", "property": "vacancy", "of": {"defect": "S vacancy", "charge": 0}, "method": {"name": "r²SCAN supercell, relaxed in a fixed cell", "program": "dft", "known_error": "In 25 pure metals the vacancy's energy was 0.3 eV from the measured one on average and up to 1.1 eV off, and five vacancies other than O's in compounds with a gap were 0.2 to 1.1 eV too low; no alloy or metallic compound was checked, and of magnetic compounds only two oxides, whose O vacancies were 0.3 and 0.9 eV too high."}, "notes": ["It is in a supercell of 64 atoms that repeats every 10.9 Å.", "In the compound the chemical potential of S is at most its element's, and wherever it is lower, the vacancy costs less by as much.", "Only the neutral defect was calculated, though in a crystal with a gap a charged one may cost less.", "The remaining notes are on the crystal's structure and ground state.", "The gap in r²SCAN is typically 20 to 30% too narrow, by our tests."], "structure": {"cell": {"a": 5.458}, "sites": [["Mg", "1a", 0, 0, 0], ["Zn", "3c", 0, 0.5, 0.5], ["S", "4e", 0.2562, 0.2562, 0.2562]], "relaxed_in": "r²SCAN", "starting_structure": "a calculated one from the Materials Project"}, "values": {"formation_energy_with_its_atom_put_in_its_element_eV": 4.15, "the_same_with_no_atom_moved_eV": 4.64, "element_as": "orthorhombic S₈ (space group Fddd)", "change_of_net_moment_muB": 0.0}, "ground_state": {"method": "r²SCAN", "program": "dft", "energy_above_hull_meV_per_atom": 19, "magnetic_order": "none"}, "notes_on_the_results": {"notes": ["Relaxing moves the nearest atoms: 3 Zn by between 0.52 Å inwards and 0.44 Å outwards; 1 Mg by 0.31 Å inwards. The distances that shorten by 0.4 Å or more, to under 3.6 Å, are 1 Zn–Zn from 3.86 to 2.80 Å and 2 Mg–Zn from 3.86 to 3.17 Å.", "The crystal's gap in r²SCAN is 2.94 eV, and the vacancy leaves no level deep in it, and no free electrons or holes. Its filled levels lie up to about 0.3 eV above the valence band, so any electrons that it frees lie there or lower.", "A learned potential (PET-OMat) gave DFT its first guess. It also pushed the atoms around this vacancy to look for other minima, and the lowest that it reached in that way led DFT to the form that counts. Such a search can miss a still lower one. Also relaxed: the same site from its first guess, 0.08 eV higher (its largest move is Mg's 0.31 Å, its shortest new contact is Zn–Zn at 3.36 Å and its highest filled level lies about 0.3 eV above the valence band)."]}, "run_times": {"this_property": ["The learned potential PET-OMat, relaxations of a supercell with a vacancy (63 atoms, 1 defect position): 43 s on 16 vCPUs (AMD EPYC).", "r²SCAN relaxation in a fixed cell, 4 runs (4 k-points): from 14 s (63 atoms, 4 steps) to 23 s (63 atoms, 6 steps) on 16 vCPUs, summing to 67 s.", "r²SCAN single point, 8 runs (63 atoms): from 14 s (4 k-points, spin-polarised) to 41 s (3×3×3 k-mesh) on 16 vCPUs, summing to 3.3 min.", "r²SCAN single point (63 atoms, 4 k-points): 28 s on 4 vCPUs (Intel Xeon).", "r²SCAN single point, 2 runs (8 atoms): 5 s (6×6×6 k-mesh) and 5 s (32 k-points) on 4 vCPUs (Intel Xeon 6975P-C).", "Together these used 84 vCPU-minutes.", "Its runs, timed or not, include those on the perfect crystal, but not any shared ones behind its element's energy."]}}